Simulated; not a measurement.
{"formula": "Tl2Cu2SnS4", "space_group": "Ibam", "property": "the gap and the moments in a hybrid functional", "method": {"name": "a hybrid functional, starting from the crystal as relaxed in r²SCAN", "program": "dft", "settings": {"hybrid": "r2SCANh"}, "run_in": "r²SCANh", "as_run": ["The DFT code calculated the crystal as relaxed in r²SCAN, with no atom moved, in r²SCANh, which has 10% exact exchange at every range, with the rest of exchange and correlation from r²SCAN."], "in_general": "Bands and any moments are made self-consistent in the hybrid from the ground state's magnetic order, with atoms held and without spin–orbit coupling. The less a crystal screens, the more exact exchange it needs. In our tests against 125 nonmagnetic solids' measured gaps, HSE06 was mostly nearer where PBE0 gave under 5 eV, which averaged 0.5 too wide. PBE0 was nearer above. Beyond 6.5 eV both fell short. The DFT code gives the levels and the moments, and our own scripts find the band edges among them.", "caveats": ["Spin–orbit coupling, which is left out, may narrow or close this gap. In our tests on 202 insulators with thallium, pooled over methods from PBE and r²SCAN to hybrids and G₀W₀, it took 0.15 eV off the gap in the median, and up to 1.0.", "Those differ slightly, which adds to the error of any difference between the runs, and can by itself fail a check."]}, "notes": ["The DFT code calculated the crystal as relaxed in r²SCAN, with no atom moved, in r²SCANh, which has 10% exact exchange at every range, with the rest of exchange and correlation from r²SCAN."], "values": {"band_gap_by_r²SCANh_in_eV": 1.0}, "structure": {"cell": {"a": 5.29, "b": 11.503, "c": 13.614}, "sites": [["Tl", "8j", 0.2364, 0.3789, 0], ["Cu", "8g", 0, 0.2748, 0.25], ["Sn", "4a", 0, 0, 0.25], ["S", "16k", 0.2328, 0.1308, 0.1448]], "relaxed_in": "r²SCAN", "starting_structure": "a measured one from the Crystallography Open Database"}, "notes_on_the_results": {"notes": ["Band gap (r²SCANh): 1.00 eV, indirect, from a point near k = (0.35, 0, 0) to Γ. The least direct gap is 1.46 eV, at Γ. Spin–orbit coupling, which is left out, may narrow or close this gap. In our tests on 202 insulators with thallium, pooled over methods from PBE and r²SCAN to hybrids and G₀W₀, it took 0.15 eV off the gap in the median, and up to 1.0. r²SCAN's own gap is 0.43 eV, and its least direct gap is 0.82 eV. Here k is in the reciprocal axes of the conventional cell."]}, "run_times": {"this_calculation": ["r²SCANh single point (18 atoms, 45 k-points): 19 s on 16 vCPUs (AMD EPYC).", "r²SCANh single point with band energies (18 atoms, 45 k-points, bands at 10 k-points): 50 s on 16 vCPUs (AMD EPYC).", "r²SCANh single point (18 atoms, 45 k-points): 2.3 min on 16 vCPUs (AMD EPYC).", "Together these used 56 vCPU-minutes."]}}